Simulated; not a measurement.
{"formula": "La3Cu3Sb4", "space_group": "I-43d", "property": "point defect", "of": {"defect": "Sb vacancy"}, "method": {"name": "HSE06 supercell at one k-point, with the atoms held where r²SCAN left them after a search in PBEsol, and corrected for its size", "program": "VASP 6.6.1, with our DFT code for the band gap and the permittivities, and pydefect 0.10.1 for the correction", "known_error": "Seven anion vacancies' levels were 0.5 eV from measured ones on average."}, "notes": ["Charges from +3 to −3 were calculated, in a supercell of 60 atoms whose images lie 9.9 Å apart. There, at one mean-value k-point, away from Γ, VASP relaxed 20 defect structures with PBEsol, and then, with r²SCAN, the best at each charge that the defect held. A relaxation stops, often at its first step in the second functional, once it is predicted to gain under 4 meV more in the first or 8 meV in the second, and that gain is counted. One that runs out of steps may have up to 50 meV left. The size correction (after Kumagai and Oba) uses a static permittivity of 25, from our DFT code's perturbation theory with r²SCAN. That functional gives this crystal a direct gap of only 0.43 eV, so the permittivity is a rough one, from a coarse k-mesh that avoids the points of high symmetry."], "caution": "Some of these results are doubtful; see the notes after them.", "values": {"host_band_gap_eV": 0.54}, "structure": {"cell": {"a": 9.888}, "sites": [["La", "12a", 0.375, 0, 0.25], ["Cu", "12b", 0.875, 0, 0.25], ["Sb", "16c", 0.0779, 0.0779, 0.0779]], "relaxed_in": "r²SCAN", "starting_structure": "a calculated one from the Materials Project"}, "ground_state": {"method": "r²SCAN", "program": "our DFT code", "energy_above_hull_meV_per_atom": 0, "magnetic_order": "none"}, "notes_on_the_results": {"notes": ["VASP then ran HSE06 on five of the defect's structures and on the perfect cell, with the atoms held. Those are the states that were stable in r²SCAN or might become so, and the hybrid hasn't tested any other charge. The valence-band top is the perfect cell's highest level, moved by r²SCAN's step from its k-point to the true top, and the gap of 0.5 eV is HSE06's by our DFT code. These values leave out spin–orbit coupling, which narrows the ground state's gap by 0.10 eV.", "A carrier is widely spread in the hybrid. In so small a cell its exchange with itself and the size correction then make its level too deep, so that isn't settled. In our tests such acceptors came out 0.15 to 0.35 eV deeper than measured.", "As the Fermi level rises through the gap, the defect's charge seems to go from +3 to 0, then −1. (+3/0) isn't settled, and came out 0.06 eV above the valence-band top and 0.48 eV below the conduction-band bottom. It takes more than one electron at once (negative U), and there the charge +2 lies at most 0.12 eV higher (as 0 with free holes) and +1 lies 0.10 eV higher. (0/−1) isn't settled, and came out 0.53 eV above the valence-band top and 0.00 eV below the conduction-band bottom.", "Counting from the valence-band top, the study from r²SCAN's energies, in the same gap, has (0/−1) at 0.32 eV.", "At a charge of +3, its 3 nearest Cu (at first 2.74 Å away) move about 0.25 Å outwards. At a charge of 0, with one unpaired electron, one Cu atom nearby moves 3.1 Å, into the empty site, and then has 2 Cu at 2.50 to 2.54 Å and 5 La at 2.94 to 3.55 Å. At a charge of −1, one Cu atom nearby moves 3.2 Å, into the empty site, and then has 2 Cu at 2.47 to 2.52 Å and 5 La at 2.87 to 3.50 Å.", "At a charge of +3 a carrier has a wide orbital, which in so small a cell gains up to 0.09 eV too much by exchange with itself, so it may be bound that much less.", "Much of the conduction-band bottom lies on La, whose 4f levels r²SCAN misplaces, so the defect's levels are less sure than usual. That near the valence-band top, and at so high a charge, (+3/0) may not lie in the gap at all, given the error of the correction for the cell's size.", "At a charge of 0 and −1 it has in effect become Cu on Sb's site beside a vacancy of Cu. No barrier to that change was calculated, so a plain vacancy may persist, with other levels. Only the nearest neighbours are listed, so longer bonds may be left out.", "The remaining notes are on the crystal's structure and ground state.", "The ground state's band edges weren't searched for again with spin–orbit coupling, so its gap with that may be too wide.", "In r²SCAN, a gap as narrow as this crystal's is often half the real one, or less."]}, "run_times": {"this_property": ["Our DFT code, r²SCAN single point (20 atoms, 3×3×3 k-mesh): 12 s on 4 vCPUs (Intel Xeon 6975P-C).", "Our DFT code, HSE06 single point with band energies (20 atoms, 32 k-points, bands at 1 k-point): 5.2 min on 16 vCPUs (Intel Xeon).", "Our DFT code, r²SCAN single point with band energies (20 atoms, 4×4×4 k-mesh, bands at 4 k-points): 39 s on 4 vCPUs (Intel Xeon).", "Our DFT code, r²SCAN DFPT permittivity and Born charges with their ground state (20 atoms, 3×3×3 k-mesh): 15 min on 16 vCPUs (Intel Xeon).", "Our DFT code, r²SCAN DFPT Γ-point phonons with their ground state (20 atoms, 3×3×3 k-mesh): 24 min on 16 vCPUs (AMD EPYC).", "pydefect, finite-size charge corrections, 27 runs: 1 to 5 s each on 4 vCPUs, summing to 61 s.", "Its runs, timed or not, include those on the perfect crystal, and the semilocal search for the defect's structures."]}}